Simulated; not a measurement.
{"material": "amorphous Sn₀.₈Hf₀.₂O₂ on 4H-SiC", "family": "amorphous insulators on GaN and silicon carbide", "design": {"channel": "4H-SiC", "host": "Sn", "guest": "Hf", "share": 0.2, "nitrogen": 0}, "what": "one cell of amorphous Sn₀.₈Hf₀.₂O₂", "formula": "Hf7Sn28O70", "method": "Quenched from the melt with the learned potential PET-MAD, which also gave the vibrations, and relaxed with its cell in r²SCAN (our DFT code). The gap with vibrations is from one snapshot, so its difference from the gap at rest is noisy. A gap is at Γ. It passes over one filled level for every 20 anions, and up to as many empty ones that are spread over fewer than ten atoms. The optical permittivity is from r²SCAN in VASP.", "check_against_measurements": {"summary": "Barriers for holes were compared with 18 photoemission values from three groups, mostly of simple oxides on GaN. A change of insulator within one group's values was 0.63 eV off, against 1.03 eV for predicting no change, but among the metal oxides alone it was hardly better than predicting no change. Barriers for electrons failed the same check (1.6 eV off, no better than no change), and oxynitrides, the interface's own dipole and the other properties are unchecked.", "properties": {"barrier for holes": {"bar": "missed, with an error in a change of 0.63 eV, where 0.5 was allowed and predicting no change gives 1.03", "least_change_taken_as_resolved": "0.65 eV"}}, "failed": {"barrier for electrons": "an error in a change of 1.63 eV, against a bar of 0.50 and 1.60 for predicting no change"}}, "known_limit": "Against 12 measured cases on GaN and SiC, ten of this method's conduction edges were within about 0.8 eV, as often high as low. MgO's was about 3 eV too low, and that of an oxide of Al and Ti 1.5 eV too high. So a change in the barrier for electrons between insulators was no better than predicting none.", "caveats": ["By our own rule, a cell is partly crystallised if its cations' strongest Bragg peak is over half a perfect crystal's. Glassy ones have 0.15 to 0.4 of it, and some lie between.", "The hybrid's gaps of these glasses can miss those of real films by about 2 eV either way. Silica's is 9.9 eV against a measured 8.9 (Afanas'ev and Stesmans, 2000), and MgO's barriers on GaN are 2.3 eV for holes and 0.1 for electrons, against a measured 1.2 and 2.8 (Supardan and colleagues, 2019)."], "quench_ps": 14.4, "partly_crystallised": false, "density_g_cm3": 6.828, "optical_permittivity_zz": 4.157, "gap_ev": {"r2scan": 2.011, "hse06": 3.038, "dielectric_dependent_pbe0": 3.685, "dielectric_dependent_pbe0_with_vibrations": 3.524}, "cations": {"Hf": {"anions_around": 6.857, "median_bond_angstrom": 2.14}, "Sn": {"anions_around": 5.786, "median_bond_angstrom": 2.069}}, "largest_force_left_ev_angstrom": 0.045, "structure_from_learned_potential": {"lattice_angstrom": [[11.164, 0.0, 0.0], [0.0, 11.164, 0.0], [0.0, 0.0, 11.164]], "sites_fractional": [["O", 0.1705, 0.4608, 0.9904], ["O", 0.0842, 0.9458, 0.1826], ["O", 0.5666, 0.0823, 0.5886], ["O", 0.3636, 0.1275, 0.3178], ["O", 0.3354, 0.5622, 0.188], ["O", 0.2523, 0.1915, 0.5775], ["O", 0.4819, 0.697, 0.8011], ["Sn", 0.0957, 0.7658, 0.748], ["Sn", 0.6099, 0.269, 0.9091], ["O", 0.0082, 0.2738, 0.8609], ["Sn", 0.6636, 0.0539, 0.4271], ["O", 0.0035, 0.1129, 0.6952], ["O", 0.3431, 0.5047, 0.4555], ["Sn", 0.3407, 0.6507, 0.5697], ["Sn", 0.2615, 0.3512, 0.4999], ["O", 0.9605, 0.7187, 0.8545], ["Sn", 0.6894, 0.7486, 0.4349], ["O", 0.1524, 0.0899, 0.9312], ["O", 0.8234, 0.6287, 0.4725], ["O", 0.613, 0.197, 0.3324], ["Sn", 0.9393, 0.3349, 0.0175], ["Sn", 0.8623, 0.8303, 0.9593], ["Sn", 0.478, 0.1988, 0.1984], ["O", 0.5978, 0.8933, 0.3905], ["O", 0.2713, 0.7245, 0.4122], ["O", 0.375, 0.0619, 0.7812], ["Sn", 0.7029, 0.0262, 0.7085], ["O", 0.5745, 0.0335, 0.1625], ["O", 0.7198, 0.1675, 0.8145], ["O", 0.9608, 0.4583, 0.4134], ["Hf", 0.9259, 0.5989, 0.2962], ["O", 0.7664, 0.3604, 0.9683], ["O", 0.5687, 0.4512, 0.9094], ["O", 0.8847, 0.1536, 0.0218], ["Sn", 0.737, 0.539, 0.9429], ["O", 0.8428, 0.2475, 0.2323], ["Hf", 0.5346, 0.4835, 0.7297], ["O", 0.7175, 0.4209, 0.3894], ["O", 0.0412, 0.8869, 0.6266], ["Hf", 0.9956, 0.2945, 0.3242], ["O", 0.5227, 0.408, 0.2601], ["O", 0.4424, 0.312, 0.5186], ["O", 0.9555, 0.9014, 0.4202], ["Sn", 0.7542, 0.1004, 0.1477], ["Sn", 0.1844, 0.9229, 0.0118], ["Sn", 0.5157, 0.5857, 0.1925], ["Hf", 0.4524, 0.9053, 0.1324], ["O", 0.6459, 0.4179, 0.5956], ["O", 0.8061, 0.7452, 0.2891], ["O", 0.5099, 0.2976, 0.7529], ["Sn", 0.2241, 0.7019, 0.2378], ["O", 0.94, 0.7275, 0.1], ["Sn", 0.0628, 0.622, 0.0006], ["Sn", 0.0066, 0.2919, 0.6772], ["O", 0.7056, 0.8129, 0.6077], ["O", 0.8032, 0.0259, 0.3035], ["O", 0.9681, 0.2405, 0.5052], ["O", 0.0633, 0.3072, 0.1449], ["O", 0.8345, 0.9583, 0.8211], ["O", 0.1473, 0.6728, 0.5998], ["O", 0.0582, 0.7305, 0.3214], ["O", 0.6404, 0.2466, 0.1079], ["Sn", 0.9729, 0.0848, 0.8739], ["Hf", 0.5379, 0.4542, 0.4508], ["O", 0.5856, 0.9151, 0.7929], ["O", 0.8742, 0.4659, 0.1909], ["O", 0.3376, 0.2917, 0.1088], ["O", 0.3481, 0.8185, 0.6289], ["O", 0.7191, 0.7257, 0.9316], ["O", 0.4826, 0.1666, 0.9854], ["Hf", 0.0015, 0.05, 0.5132], ["Sn", 0.3116, 0.1668, 0.9449], ["O", 0.5192, 0.599, 0.5757], ["O", 0.3525, 0.5132, 0.7056], ["O", 0.1447, 0.4028, 0.6454], ["O", 0.6678, 0.5325, 0.1151], ["O", 0.5171, 0.7471, 0.1308], ["O", 0.3093, 0.8674, 0.2365], ["Sn", 0.2141, 0.034, 0.2852], ["O", 0.3878, 0.8981, 0.9704], ["O", 0.8088, 0.9316, 0.0984], ["Sn", 0.3976, 0.8726, 0.7919], ["O", 0.1794, 0.3522, 0.3385], ["Sn", 0.2215, 0.4537, 0.8112], ["O", 0.2153, 0.8613, 0.8364], ["O", 0.1008, 0.5584, 0.1908], ["O", 0.1775, 0.9741, 0.454], ["O", 0.5744, 0.6238, 0.3585], ["O", 0.1568, 0.6167, 0.8368], ["Sn", 0.8152, 0.4637, 0.5372], ["Sn", 0.2168, 0.4125, 0.163], ["Sn", 0.4201, 0.1769, 0.6483], ["Sn", 0.9189, 0.8829, 0.2429], ["O", 0.0136, 0.926, 0.9506], ["Hf", 0.7146, 0.3796, 0.218], ["O", 0.2926, 0.0484, 0.1041], ["O", 0.1889, 0.7439, 0.0615], ["O", 0.7992, 0.0527, 0.5537], ["O", 0.702, 0.5716, 0.7624], ["O", 0.2827, 0.2919, 0.8254], ["Sn", 0.1174, 0.8075, 0.4778], ["O", 0.0628, 0.1283, 0.3436], ["Sn", 0.6457, 0.7446, 0.7595], ["O", 0.9256, 0.5108, 0.9612], ["O", 0.8849, 0.416, 0.6879]]}, "structure_after_r2scan": {"lattice_angstrom": [[11.007, 0.045, 0.228], [0.045, 11.356, 0.049], [0.228, 0.049, 11.082]], "sites_fractional": [["O", 0.1791, 0.463, 0.9886], ["O", 0.0818, 0.9439, 0.1821], ["O", 0.5653, 0.0909, 0.5974], ["O", 0.3592, 0.1265, 0.3157], ["O", 0.3369, 0.5621, 0.1839], ["O", 0.2492, 0.1957, 0.5802], ["O", 0.4866, 0.6984, 0.7997], ["Sn", 0.0953, 0.768, 0.7493], ["Sn", 0.6115, 0.2779, 0.9104], ["O", 0.0141, 0.274, 0.8616], ["Sn", 0.6592, 0.0494, 0.4353], ["O", 0.9999, 0.1129, 0.6982], ["O", 0.3404, 0.5054, 0.4566], ["Sn", 0.3383, 0.6522, 0.5658], ["Sn", 0.2614, 0.3504, 0.4956], ["O", 0.9542, 0.7202, 0.8532], ["Sn", 0.68, 0.7427, 0.4412], ["O", 0.1498, 0.0881, 0.9346], ["O", 0.815, 0.6172, 0.4642], ["O", 0.6135, 0.1794, 0.3215], ["Sn", 0.9409, 0.3336, 0.0199], ["Sn", 0.8601, 0.83, 0.9659], ["Sn", 0.475, 0.1877, 0.1889], ["O", 0.5948, 0.8919, 0.4008], ["O", 0.2741, 0.7248, 0.4076], ["O", 0.3737, 0.0638, 0.7829], ["Sn", 0.7021, 0.0357, 0.7176], ["O", 0.5752, 0.0282, 0.1503], ["O", 0.7251, 0.1768, 0.8141], ["O", 0.9629, 0.4554, 0.4099], ["Hf", 0.9234, 0.5995, 0.292], ["O", 0.7696, 0.3629, 0.9685], ["O", 0.5705, 0.4574, 0.9142], ["O", 0.8836, 0.1536, 0.0241], ["Sn", 0.7455, 0.5403, 0.9401], ["O", 0.8432, 0.2468, 0.2303], ["Hf", 0.5354, 0.4974, 0.7363], ["O", 0.7164, 0.4036, 0.3923], ["O", 0.0415, 0.8892, 0.6299], ["Hf", 0.9952, 0.2929, 0.3233], ["O", 0.5245, 0.4146, 0.263], ["O", 0.4432, 0.3142, 0.518], ["O", 0.9558, 0.9012, 0.4247], ["Sn", 0.7515, 0.1012, 0.1557], ["Sn", 0.184, 0.9209, 0.0117], ["Sn", 0.5178, 0.5854, 0.1893], ["Hf", 0.4546, 0.9006, 0.1249], ["O", 0.642, 0.4292, 0.5987], ["O", 0.8046, 0.7486, 0.2947], ["O", 0.512, 0.3089, 0.7576], ["Sn", 0.2245, 0.7005, 0.2346], ["O", 0.9366, 0.7191, 0.1017], ["Sn", 0.0646, 0.6211, 0.0011], ["Sn", 0.0061, 0.29, 0.6787], ["O", 0.7158, 0.8056, 0.606], ["O", 0.8042, 0.0265, 0.3097], ["O", 0.9695, 0.2396, 0.5076], ["O", 0.0683, 0.3075, 0.1424], ["O", 0.8283, 0.9623, 0.8306], ["O", 0.1444, 0.6754, 0.5992], ["O", 0.0569, 0.7277, 0.3237], ["O", 0.6376, 0.2481, 0.1063], ["Sn", 0.9718, 0.0824, 0.8776], ["Hf", 0.5377, 0.4586, 0.4513], ["O", 0.5848, 0.9157, 0.79], ["O", 0.8756, 0.4624, 0.1921], ["O", 0.3407, 0.2916, 0.1057], ["O", 0.3481, 0.8165, 0.6261], ["O", 0.7179, 0.7264, 0.9366], ["O", 0.4845, 0.1658, 0.9797], ["Hf", 0.9996, 0.0488, 0.517], ["Sn", 0.3106, 0.1649, 0.9428], ["O", 0.5202, 0.6082, 0.5703], ["O", 0.3533, 0.5176, 0.7068], ["O", 0.1429, 0.4048, 0.6457], ["O", 0.6754, 0.5346, 0.1141], ["O", 0.5184, 0.7451, 0.1285], ["O", 0.306, 0.8663, 0.23], ["Sn", 0.2122, 0.0324, 0.2812], ["O", 0.3862, 0.8931, 0.9662], ["O", 0.8095, 0.9319, 0.1057], ["Sn", 0.398, 0.8733, 0.7854], ["O", 0.1817, 0.3499, 0.3356], ["Sn", 0.2178, 0.4515, 0.8083], ["O", 0.215, 0.861, 0.8344], ["O", 0.1016, 0.5578, 0.1904], ["O", 0.1785, 0.9718, 0.451], ["O", 0.5753, 0.623, 0.3531], ["O", 0.1564, 0.617, 0.8343], ["Sn", 0.8157, 0.4564, 0.5347], ["Sn", 0.2205, 0.4139, 0.1603], ["Sn", 0.4155, 0.1912, 0.6585], ["Sn", 0.9155, 0.8845, 0.2499], ["O", 0.0134, 0.9225, 0.9487], ["Hf", 0.7128, 0.3781, 0.2164], ["O", 0.2942, 0.0483, 0.1008], ["O", 0.1878, 0.7437, 0.0601], ["O", 0.799, 0.0511, 0.5579], ["O", 0.7098, 0.5768, 0.7628], ["O", 0.2831, 0.2895, 0.8205], ["Sn", 0.1156, 0.8085, 0.4765], ["O", 0.0608, 0.1268, 0.3423], ["Sn", 0.6551, 0.7488, 0.7641], ["O", 0.9331, 0.5079, 0.9578], ["O", 0.8784, 0.4089, 0.6879]]}, "run_times": ["r²SCAN and HSE06 on the channel's crystal in our DFT code (8 atoms): 8 s on 16 vCPUs (Intel Xeon).", "melt, quench and vibrations of the glass with PET-MAD, 6 runs (105 atoms): 2,421 to 2,535 s each on 4 vCPUs (AMD EPYC).", "r²SCAN relaxation of the glass in our DFT code, 6 runs (105 atoms): 154 to 639 s each on 16 vCPUs (AMD EPYC, Intel Xeon).", "levels of the glass in our DFT code, once with HSE06 and twice with dielectric-dependent PBE0, 6 runs (105 atoms): 308 to 719 s each on 16 vCPUs (AMD EPYC, Intel Xeon).", "melt and quench of the insulator on the channel with PET-MAD, 10 runs (285 atoms): 1,310 to 2,521 s each on 16 vCPUs (AMD EPYC).", "r²SCAN relaxation of the stack in our DFT code, 10 runs (381 atoms): 249 to 688 s each on 16 vCPUs (AMD EPYC, Intel Xeon)."]}